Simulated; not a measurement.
{"formula": "Ta5Ir4Au", "space_group": "P4/mmm", "property": "Mössbauer parameters", "of": {"nucleus": "197Au"}, "method": {"name": "r²SCAN", "program": "dft", "known_error": "Those of linear gold(I) were 11 to 38% too small, and those of square-planar gold(III) up to 1.9 mm/s off, most of all where the measured one is near zero."}, "notes": ["Spin–orbit coupling is left out, which can move the gradients at and beside Ta, Ir and Au. In our tests it moved some heavy elements' by next to nothing, and Bi's in Bi₂Se₃ by over half.", "The line was fitted to shifts from −1.47 to +2.45 mm/s, so one outside that range may be further off."], "structure": {"cell": {"a": 2.863, "c": 19.676}, "sites": [["Ta", "1a", 0, 0, 0], ["Ta", "2g", 0, 0, 0.196], ["Ta", "2g", 0, 0, 0.391], ["Ir", "2h", 0.5, 0.5, 0.0974], ["Ir", "2h", 0.5, 0.5, 0.2945], ["Au", "1d", 0.5, 0.5, 0.5]], "relaxed_in": "r²SCAN", "starting_structure": "a calculated one from the Alexandria database"}, "values": {"sites": {"Au": {"isomer_shift_mm_per_s": null, "quadrupole_splitting_mm_per_s": -2.42, "Vzz_1e21_V_per_m2": -22.8, "asymmetry": 0, "Vzz_axis": "along c"}}}, "ground_state": {"method": "r²SCAN", "program": "dft", "energy_above_hull_meV_per_atom": 34, "magnetic_order": "none"}, "notes_on_the_results": {"notes": ["The parameters are for atoms at rest. Velocities are for the γ ray of 77.3 keV. The splitting has the sign of eQVzz, for the ground level's tabulated quadrupole moment Q of +547 mb (Stone, IAEA, INDC(NDS)-0833, 2021).", "At Au the isomer shift comes out as +3.73 mm/s.", "By Löwdin's projections in the DFT code, Au's d orbitals hold 9.52 electrons, and dxy + dx²−y² − (dxz + dyz)/2 − dz² is +0.06, with z along the axis of Vzz. These counts move charge from anions to cations, so they compare only between sites with like neighbours, and to about 0.03 electron. A positive imbalance makes Vzz more positive, but uneven p orbitals, which aren't counted, often outweigh it.", "The isomer shift is against a source in Pt, from the density at the nucleus by a straight line that is fitted to the measured shifts of 12 sites. It misses those by nearly a fifth of their range, so the shift isn't given as a value."]}, "run_times": {"this_property": ["r²SCAN single point with electric field gradients (10 atoms, 2,352 k-points): 3.5 min on 4 vCPUs (Intel Xeon).", "r²SCAN single point with electric field gradients on a coarser k-mesh as a check (10 atoms, 1,156 k-points): 39 s on 4 vCPUs (Intel Xeon).", "r²SCAN single point (10 atoms, 576 k-points): 30 s on 4 vCPUs (AMD EPYC).", "Together these used 19 vCPU-minutes."]}}